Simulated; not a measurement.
{"formula": "Ba12AgAu6", "space_group": "Im-3", "property": "magnetic ground state among collinear orders", "method": {"name": "r²SCAN", "program": "dft", "known_error": "On metals with no moment on V to Ni or in an f shell in our tests, it told rightly whether a magnet has a net moment or is an antiferromagnet in 4 of 7, gave moments to 7 of 18 that have no magnetic order, and made weak magnets' moments several times too large. Its competing phases and elements may have used any of our builds. Put on one zero, their energies agreed within 0.13 meV per atom in nine of ten, but about one magnetic run in fifty ended in another state."}, "notes": ["The values with spin–orbit coupling rest on a further run, with no atom moved and the spins started along c. All the others leave it out.", "The polarisation is averaged over about 0.1 eV."], "caution": "Some of these results are doubtful; see the notes after them.", "values": {"magnetic_order": "ferromagnetic", "kind_of_order_is_decided_in_this_method": false, "net_moment_μB_per_formula_unit": 0.65, "magnetisation_T": 0.009, "spin_polarisation_at_fermi_level_percent": 8, "with_spin_orbit": {"net_spin_moment_μB_per_formula_unit": 0.19}, "without_it_on_the_same_k_points": {"net_spin_moment_μB_per_formula_unit": 0.21}, "list_of_orders": [{"order": "parallel spins", "energy_meV_per_magnetic_atom": 0}, {"order": "no moments", "energy_meV_per_magnetic_atom": 22}]}, "structure": {"cell": {"a": 11.734}, "sites": [["Ba", "24g", 0, 0.1778, 0.3108], ["Ag", "2a", 0, 0, 0], ["Au", "12e", 0.126, 0, 0.5]], "relaxed_in": "r²SCAN", "starting_structure": "a calculated one from the Alexandria database"}, "ground_state": {"method": "r²SCAN", "program": "dft", "energy_above_hull_meV_per_atom": 50}, "notes_on_the_results": {"notes": ["By their coarse meshes of k-points, the list's energies can be several meV off.", "The magnetic order is undecided, since a rougher run with opposed spins, which are slight within the atomic spheres, ended near or below parallel spins and wasn't followed up. The values are for the lowest of the other states. The moment lies between the atoms. DFT often gives a metal weak moments that the real one lacks, so this one's may not be real.", "No state is clearly lower than this one, of those found from seven collinear starts. The list's distances and energies, per Ag or Au atom, are from rougher runs with fewer k-points, on the structure relaxed from parallel spins. With the two compared states relaxed and with the full k-points, the best other state lies 23 meV per Ag or Au atom higher. Most of the moment lies outside the spheres of the atoms that count as magnetic, so these energies aren't couplings between those atoms' spins. One rougher run, whose opposed spins are slight within the atomic spheres, ended 3.0 meV per Ag or Au atom above parallel spins, and isn't counted among the other states. So parallel spins may lead by less or not at all.", "Its states at the Fermi level have no value with spin–orbit coupling, since the ground state and the further runs with it and without it don't all have the same net moment, which may or may not be the coupling's doing."]}}